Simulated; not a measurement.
{"formula": "AgBSe2", "space_group": "C2/c", "property": "band gap", "method": {"name": "HSE06, without phonons or spin–orbit coupling, but for the values that name the coupling", "program": "dft", "known_error": "In our tests on 80 compounds of Cu or Ag, HSE06 missed the measured gap by 0.35 eV on average, and was usually too narrow."}, "notes": ["HSE06's band edges were sought on its k-mesh, at points where the ground state's bands lie at or near their edges, and where its own levels pointed to a narrower gap. So a place that symmetry doesn't fix is usually taken from those bands, and is only rough.", "Coordinates of k are in the reciprocal axes of the conventional cell."], "caution": "The crystal's structure or ground state is in some doubt; see the notes after the results.", "values": {"band_gap_eV": 1.93, "gap_type": "indirect", "valence_top_at": "near k = (0.5, 0, 0.13)", "conduction_bottom_at": "near k = (0.18, 0, −0.56)", "least_direct_gap_eV": 2.3, "least_direct_gap_at": "near k = (0.56, 0, 0.2)", "band_gap_with_spin_orbit_eV": 1.92}, "structure": {"cell": {"a": 8.264, "b": 8.425, "c": 5.49, "beta": 124.55}, "sites": [["Ag", "4e", 0, 0.0447, 0.25], ["B", "4e", 0, 0.492, 0.25], ["Se", "8f", 0.16, 0.3693, 0.6454]], "relaxed_in": "r²SCAN+rVV10", "starting_structure": "a calculated one from the Alexandria database"}, "ground_state": {"method": "r²SCAN+rVV10", "program": "dft", "energy_above_hull_meV_per_atom": 86, "band_gap_eV": 1.37, "magnetic_order": "none"}, "notes_on_the_results": {"notes": ["The gap with spin–orbit coupling is HSE06's, less the 0.01 eV that the coupling takes from the gap in r²SCAN on this structure.", "The remaining notes are on the crystal's structure and ground state.", "The crystal's relaxation moved far from the starting structure.", "Another structure of this formula, one built by analogy with a form of CuBSe₂, in space group I-42d, lies 41 meV per atom below the crystal."]}, "run_times": {"this_property": ["HSE06 single point with band energies (8 atoms, 100 k-points, bands at 7 k-points): 24 s on 16 vCPUs (AMD EPYC).", "r²SCAN single point, 2 runs (8 atoms): 7 s (60 k-points) and 13 s (252 k-points) on 4 vCPUs (AMD EPYC).", "r²SCAN single point with band energies, 3 runs (8 atoms, 60 k-points): from 6 s (bands at 10 k-points) to 18 s (bands at 131 k-points) on 4 vCPUs (AMD EPYC), summing to 35 s.", "r²SCAN+SOC single point with band energies (8 atoms, 60 k-points, with a search for the band edges over many further k-points): 7 s on 16 vCPUs (AMD EPYC).", "Together these used 12 vCPU-minutes.", "Of these, the runs added for a study of the band edges with spin–orbit coupling (methods run: r²SCAN, r²SCAN+SOC) used 5.5 vCPU-minutes.", "A calculation may also rest on runs that weren't added for it."]}}